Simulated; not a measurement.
{"formula": "FeCo4Ga5", "space_group": "P4/mmm", "property": "magnetic moments under pressure", "method": {"name": "r²SCAN, from cells of slightly less and more volume with the shape and atoms relaxed, at 0 K", "program": "dft", "known_error": "In our tests of r²SCAN on three strongly magnetic metals, the net moment's fall with pressure was within 12% of the measured one in two of them, but three times too small in YFe₂, and in 29 crystals whose d ln m/d ln V was 1 or more, another meta-GGA found no magnetic order in half, and typically differed by a factor of two in the rest."}, "notes": ["The remaining notes are on the crystal's structure and ground state.", "r²SCAN puts the magnetic metals Cr, Fe and Co too low in energy beside many of their compounds, so one that has been made can seem unstable, most of all where that element is among its competing phases.", "r²SCAN can give a metal moments that are too large, or that the real one lacks, and can choose the wrong order."], "structure": {"cell": {"a": 2.808, "c": 15.094}, "sites": [["Fe", "1a", 0, 0, 0], ["Co", "2g", 0, 0, 0.2074], ["Co", "2g", 0, 0, 0.4025], ["Ga", "1d", 0.5, 0.5, 0.5], ["Ga", "2h", 0.5, 0.5, 0.1084], ["Ga", "2h", 0.5, 0.5, 0.3043]], "relaxed_in": "r²SCAN", "starting_structure": "a calculated one from the Alexandria database"}, "values": {"log_moment_slope_with_log_volume": 2.62, "hydrostatic_bulk_modulus_GPa": 161}, "ground_state": {"method": "r²SCAN", "program": "dft", "energy_above_hull_meV_per_atom": 75, "magnetic_order": "ferrimagnetic"}, "notes_on_the_results": {"notes": ["With 2% less and more volume (steps of 0.02 in ln V), and the shape and atoms relaxed, in the same magnetic order, the pressure changes by +3.39 and −3.04 GPa, which is a bulk modulus of 161 GPa. Each 1% of volume changes a by 0.28% and c by 0.45%.", "The integral of the spin density's size, which is 0.61 μB per atom, changes by −5.16% when squeezed and by +5.33% when stretched, so d ln m/d ln V is 2.62. The net moment doesn't change."]}, "run_times": {"this_property": ["r²SCAN relaxation in a fixed cell, 5 runs (20 atoms, 392 k-points, spin-polarised): from 51 s (2 steps) to 81 s (3 steps) on 16 vCPUs (AMD EPYC), summing to 5.5 min."]}}